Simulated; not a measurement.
{"formula": "CsTlSnSe2", "space_group": "C2/m", "property": "spin–orbit splittings at the band edges", "method": {"name": "r²SCAN with spin–orbit coupling", "program": "dft", "known_error": "In our tests on 11 semiconductors with no atom heavier than tellurium, r²SCAN's split-off energies were typically 5% under the measured ones (in Carrier and Wei, arXiv:cond-mat/0403409), while its gaps are usually too narrow, and its spin splittings have had only one test against measurement (Sakano et al., arXiv:1205.3005)."}, "notes": ["The bands, and so the gap, were made self-consistent with spin–orbit coupling, with no atom moved.", "The crystal has an inversion, which with time reversal keeps every level twofold, so no band's spins are split.", "Coordinates of k are in the reciprocal axes of the conventional cell.", "The remaining notes are on the crystal's structure and ground state.", "Without spin–orbit coupling, a narrow gap in r²SCAN+rVV10 of a compound of Sb, Te, Hg or Tl can be too wide as well as too narrow."], "caution": "The crystal's structure or ground state is in some doubt; see the notes after the results.", "values": {"r²SCAN_gap_without_the_coupling_eV": 0.89, "r²SCAN_gap_with_the_coupling_eV": 0.85, "valence_top_at": "near k = (0, 0.08, 0.49)", "conduction_bottom_at": "zone-boundary point k = (1, 0, 0)", "valence_spin_splitting_meV": 0, "valence_spin_splitting_coefficient_α_eV_Å": 0, "conduction_spin_splitting_meV": 0, "conduction_spin_splitting_coefficient_α_eV_Å": 0}, "structure": {"cell": {"a": 17.015, "b": 4.255, "c": 12.295, "beta": 126}, "sites": [["Cs", "4i", 0.2342, 0, 0.1983], ["Tl", "4i", 0.0999, 0, 0.4633], ["Sn", "4i", 0.4642, 0, 0.1175], ["Se", "4i", 0.1046, 0, 0.818], ["Se", "4i", 0.3573, 0, 0.6638]], "relaxed_in": "r²SCAN+rVV10", "starting_structure": "a calculated one from the Alexandria database"}, "ground_state": {"method": "r²SCAN+rVV10", "program": "dft", "energy_above_hull_meV_per_atom": 51, "magnetic_order": "none"}, "notes_on_the_results": {"notes": ["Without the coupling, neither edge is a threefold level that lies clear of the other bands, so no split-off energy is given.", "The remaining notes are on the crystal's structure and ground state.", "The crystal's strongest bonds, judged by their lengths, formed layers before its relaxation, and now form a three-dimensional network."]}, "run_times": {"this_property": ["r²SCAN single point, 2 runs (10 atoms): 14 s (36 k-points) and 36 s (120 k-points) on 4 vCPUs (Intel Xeon).", "r²SCAN single point with band energies, 2 runs (10 atoms, 81 k-points): 7 s (bands at 64 k-points) and 12 s (bands at 139 k-points) on 16 vCPUs (AMD EPYC).", "r²SCAN single point with band energies, 2 runs (10 atoms, 81 k-points): 34 s (bands at 15 k-points) and 42 s (bands at 30 k-points) on 4 vCPUs (Intel Xeon).", "r²SCAN+SOC single point with band energies (10 atoms, 48 k-points, with a search for the band edges over many further k-points): 32 s on 16 vCPUs (Intel Xeon).", "Together these used 22 vCPU-minutes."]}}